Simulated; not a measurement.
{"formula": "CsVP2S7", "space_group": "C2", "property": "electric field gradients and quadrupole couplings", "method": {"name": "r²SCAN", "program": "dft", "known_error": "In our tests on 74 crystals, none a known magnet or with a U, 83 quadrupole couplings lay typically 10% from the measured ones, but small ones can be far off, and in four salts with nearly degenerate d orbitals Fe's Mössbauer splittings were mostly 1.6 to 3 times too large."}, "notes": ["The gradients are for atoms at rest. Vzz is the tensor's principal value of largest size. A coupling is the size of eQVzz/h, for the isotope's tabulated quadrupole moment Q (Stone, IAEA, INDC(NDS)-0833, 2021). A site's number counts its element's sites in the structure's order.", "The gradients are those of the magnetic state, whose order, uneven filling of the orbitals or slight distortion can give a site a gradient or an asymmetry that the structure's symmetry forbids. Where it makes a site's atoms differ, the largest is given. An NQR line leaves out the hyperfine field of that order, which would split it.", "The remaining notes are on the crystal's structure and ground state.", "r²SCAN can choose the wrong magnetic order, or give one to a crystal that really has none."], "caution": "The crystal's structure or ground state is in some doubt; see the notes after the results.", "structure": {"cell": {"a": 8.649, "b": 9.667, "c": 6.937, "beta": 97.58}, "sites": [["Cs", "2a", 0, 0, 0], ["V", "2b", 0, 0.6051, 0.5], ["P", "4c", 0.1977, 0.2492, 0.5785], ["S", "2b", 0, 0.1166, 0.5], ["S", "4c", 0.132, 0.4215, 0.7095], ["S", "4c", 0.1614, 0.6317, 0.2326], ["S", "4c", 0.1895, 0.7666, 0.6596]], "relaxed_in": "r²SCAN", "starting_structure": "a measured one from the Crystallography Open Database"}, "values": {"sites": {"Cs": {"Vzz_1e21_V_per_m2": 5.25, "asymmetry": 0.55, "isotope": "133Cs", "quadrupole_coupling_size_MHz": 0.436, "highest_NQR_line_MHz": 0.09}, "V": {"Vzz_1e21_V_per_m2": -7.57, "asymmetry": 0.21, "Vzz_axis": "at 81° to its shortest bond (to S)", "isotope": "51V", "quadrupole_coupling_size_MHz": 9.51, "highest_NQR_line_MHz": 2.03}, "P": {"Vzz_1e21_V_per_m2": 3.2, "asymmetry": 0.31}, "S1": {"Vzz_1e21_V_per_m2": -20.3, "asymmetry": 0.62, "isotope": "33S", "quadrupole_coupling_size_MHz": 34.0, "highest_NQR_line_MHz": 18.1}, "S2": {"Vzz_1e21_V_per_m2": 18.4, "asymmetry": 0.31, "isotope": "33S", "quadrupole_coupling_size_MHz": 30.9, "highest_NQR_line_MHz": 15.7}, "S3": {"Vzz_1e21_V_per_m2": 17.5, "asymmetry": 0.31, "isotope": "33S", "quadrupole_coupling_size_MHz": 29.4, "highest_NQR_line_MHz": 14.9}, "S4": {"Vzz_1e21_V_per_m2": 17.2, "asymmetry": 0.33, "isotope": "33S", "quadrupole_coupling_size_MHz": 28.9, "highest_NQR_line_MHz": 14.7}}}, "ground_state": {"method": "r²SCAN", "program": "dft", "energy_above_hull_meV_per_atom": 0, "magnetic_order": "antiferromagnetic"}, "notes_on_the_results": {"notes": ["By Löwdin's projections, V's d orbitals hold 3.60 electrons, and dxy + dx²−y² − (dxz + dyz)/2 − dz² is −0.52, with z along the axis of Vzz. These counts move charge from anions to cations, so they compare only between sites with like neighbours, and to about 0.03 electron. A positive imbalance makes Vzz more positive, but uneven p orbitals, which aren't counted, often outweigh it.", "The remaining notes are on the crystal's structure and ground state.", "Its volume ends 5% larger than in the measured structure from which it began, which is beyond the usual error.", "Without a U, the gap in r²SCAN of a compound with moments on an open d shell can be several times too narrow."]}, "run_times": {"this_property": ["r²SCAN single point with electric field gradients (22 atoms, 72 k-points, spin-polarised): 33 s on 16 vCPUs (AMD EPYC).", "r²SCAN single point (22 atoms, 72 k-points, spin-polarised): 41 s on 16 vCPUs (AMD EPYC).", "Together these used 20 vCPU-minutes."]}}